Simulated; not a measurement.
{"formula": "Rh2MnGe", "space_group": "Fm-3m", "property": "plasma frequency and Fermi velocity", "method": {"name": "r²SCAN", "program": "The DFT code and BoltzTraP2 26.3.1", "known_error": "In our tests on 28 metals, its plasma frequencies missed the measured ones by 13% in the median and were mostly too high, most of all in the magnets Fe and FeSn, at 1.7 and 2.6 times the measured."}, "notes": ["BoltzTraP2 interpolated the bands from 328 irreducible k-points. The sums over the Fermi surface are at 300 K, without spin–orbit coupling. The plasma frequency is Drude's, unscreened. All electrons are taken to have one mean free path λ, which isn't calculated. Correlations that make electrons heavier are left out.", "These are the figures of the magnetic order that is given, and can change much with that order.", "The remaining notes are on the crystal's structure and ground state.", "r²SCAN can give a metal moments that are too large, or that the real one lacks, and can choose the wrong order."], "values": {"plasma_frequency_eV": 4.7, "rms_fermi_velocity_1e5_m_per_s": 6.51, "resistivity_times_mean_free_path_1e-16_ohm_m2": 15.5, "spin_polarisation_of_current_percent": 91}, "structure": {"cell": {"a": 6.036}, "sites": [["Rh", "8c", 0.25, 0.25, 0.25], ["Mn", "4a", 0, 0, 0], ["Ge", "4b", 0.5, 0.5, 0.5]], "relaxed_in": "r²SCAN", "starting_structure": "a calculated one from the Alexandria database"}, "ground_state": {"method": "r²SCAN", "program": "dft", "energy_above_hull_meV_per_atom": 0, "magnetic_order": "ferromagnetic"}, "notes_on_the_results": {"notes": ["The mean plasma frequency is 4.58 eV for the majority spin and 1.02 eV for the minority spin, which add in squares. In these sums the two spins have 0.26 and 0.02 states per eV and atom, with root-mean-square velocities of 6.56 and 5.74 × 10⁵ m/s. With one relaxation time, the current's spin polarisation is 91%, in favour of the majority spin.", "The remaining notes are on the crystal's structure and ground state.", "The crystal's relaxation began in space group I4/mmm with 4 atoms in the primitive cell, and ended within 0.03 Å of the higher symmetry of space group Fm-3m."]}, "run_times": {"this_property": ["r²SCAN single point with band energies, 5 runs (4 atoms, 16×16×16 k-mesh, spin-polarised): from 11 s to 24 s (both of those: bands at 320 k-points) on 4 vCPUs (AMD EPYC), summing to 90 s.", "BoltzTraP2, band interpolation and Boltzmann transport, 3 runs (4 atoms, 8 bands): from 12 s (56 irreducible k-points) to 16 s (328 irreducible k-points) on 4 vCPUs (AMD EPYC), summing to 42 s.", "Together these used 8.8 vCPU-minutes."]}}